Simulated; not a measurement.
{"formula": "ZnSiAsP", "space_group": "I2_12_12_1", "property": "point defect", "of": {"defect": "Al on Zn's site"}, "method": {"name": "HSE06 supercell at one k-point, with the atoms held where r²SCAN left them after a search in PBEsol, and corrected for its size", "program": "VASP 6.6.1, with our DFT code for the band gap and the permittivities, and pydefect 0.10.1 for the correction"}, "notes": ["Charges from +1 to −1 were calculated, in a supercell of 48 atoms whose images lie 10.2 Å apart. There, at one mean-value k-point, away from Γ, VASP relaxed eleven defect structures with PBEsol, and then, with r²SCAN, the best at each charge that the defect held. A relaxation stops, often at its first step in the second functional, once it is predicted to gain under 4 meV more in the first or 8 meV in the second, and that gain is counted. One that runs out of steps may have up to 50 meV left. The size correction (after Kumagai and Oba) uses a static permittivity of 11.9.", "Only the nearest neighbours are listed, so longer bonds may be left out.", "A shallow level's depth isn't the hybrid's own, since the model takes its mass and permittivity from the study in r²SCAN.", "The remaining notes are on the crystal's structure and ground state.", "The gap in r²SCAN is typically 20 to 30% too narrow, by our tests."], "caution": "Some of these results are doubtful; see the notes after them.", "values": {"host_band_gap_eV": 1.81, "stable_charges": [1, 0], "transition_levels": [{"charges": "+1/0", "above_valence_band_eV": 1.78, "below_conduction_band_eV": 0.04, "kind": "shallow donor"}]}, "structure": {"cell": {"a": 5.471, "b": 5.509, "c": 10.694}, "sites": [["Zn", "4c", 0, 0.25, 0.1175], ["Si", "4c", 0, 0.25, 0.6213], ["As", "4a", 0.26, 0, 0.25], ["P", "4b", 0.25, 0.5197, 0]], "relaxed_in": "r²SCAN", "starting_structure": "a calculated one from the Materials Project"}, "ground_state": {"method": "r²SCAN", "program": "our DFT code", "energy_above_hull_meV_per_atom": 8, "magnetic_order": "none"}, "notes_on_the_results": {"notes": ["VASP then ran HSE06 on three of the defect's structures and on the perfect cell, with the atoms held. Those are the states that were stable in r²SCAN or might become so, and the hybrid hasn't tested any other charge. The valence-band top is the perfect cell's highest level, moved by r²SCAN's step from its k-point to the true top, and the gap of 1.8 eV is HSE06's by our DFT code.", "As the Fermi level rises through the gap, the defect's charge goes from +1 to 0. (+1/0) is shallow: no deeper state of its electron was found, and a hydrogen-like model with a calculated band mass of 0.37 free-electron masses binds it by roughly 0.035 eV. No negative state was found to be stable in the gap (though the crossing (+1/−1) lies only 0.22 eV inside the conduction band).", "Counting from the valence-band top, the study from r²SCAN's energies, in the same gap, has (+1/0) shallow, about 0.035 eV from the conduction-band bottom by a hydrogen-like model.", "At a charge of +1, it has 2 P at 2.40 Å and 2 As at 2.44 Å, where Zn had 2 P at 2.38 Å and 2 As at 2.44 Å.", "In HSE06 some of the charge is in a band at a charge of 0, so that state is left out.", "At a charge of −1 the extra electrons spread widely from each of the search's usual starting structures that settled in PBEsol, whose conduction band lies too low. So four distorted starting structures were relaxed again at a k-point where that band lies 0.42 eV higher. The lowest structure that kept those electrons localised was relaxed in r²SCAN at the usual k-point, and kept them there too.", "These further numbers aren't settled. A state at a charge of 0 isn't counted, since some of the charge is in a band. If it is counted, then by HSE06's own states, at +1, 0 and −1, (+1/0) lies 0.13 eV inside the conduction band. The energy of so spread an electron depends on the cell. At its one k-point, the perfect crystal's lowest empty level lies 0.55 eV above the conduction-band bottom, and the electron gains up to 0.14 eV by exchange with itself."], "on_the_method": {"known_error": "Twenty donors' levels were 0.13 eV from measured ones on average, but the eight deeper than 0.1 eV were 0.3 off and the worst 1.2."}}, "run_times": {"this_property": ["Our DFT code, r²SCAN single point (8 atoms, 72 k-points): 11 s on 4 vCPUs (Intel Xeon Platinum 8259CL).", "Our DFT code, HSE06 single point with band energies (8 atoms, 5×5×5 k-mesh, bands at 3 k-points): 69 s on 16 vCPUs (AMD EPYC).", "Our DFT code, r²SCAN single point with band energies (8 atoms, 128 k-points, bands at 4 k-points): 10 s on 4 vCPUs (AMD EPYC).", "Our DFT code, r²SCAN DFPT Γ-point phonons, permittivity and Born charges with their ground state (8 atoms, 128 k-points, 432-point k-mesh for the density and further k-points of its own for the field's response): 43 s on 16 vCPUs (AMD EPYC).", "pydefect, finite-size charge corrections, 13 runs: 2 to 3 s each on 4 vCPUs, summing to 29 s.", "Its runs, timed or not, include those on the perfect crystal, and the semilocal search for the defect's structures."]}}